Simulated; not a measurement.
{"formula": "GdFeO3", "space_group": "Pnma", "property": "the optical frequencies, with the atoms that move in each", "method": {"name": "lattice dynamics at Γ, starting from the crystal as relaxed in PBE+D3", "program": "our DFT code", "run_in": "PBE+D3", "as_run": ["Our DFT code calculated the vibrations at Γ by perturbation theory in PBE+D3, for the relaxed crystal, in its magnetic order and averaged over that order's domains."], "in_general": "The harmonic frequencies at the zone centre of the primitive cell are calculated in the ground state's own method and magnetic order, for a metal or an insulator. They leave out the longitudinal shift, anharmonicity and the rest of the zone, so they can't show that a crystal is stable. Against 15 or more crystals' measurements, r²SCAN's and HSE06's highest frequency was typically 2 or 3% off, more if soft. Our DFT code gives the force constants, or VASP the forces on displaced atoms, from which our own scripts take them. The scripts impose the crystal's symmetry and the acoustic sum rule, and find the modes."}, "notes": ["Our DFT code calculated the vibrations at Γ by perturbation theory in PBE+D3, for the relaxed crystal, in its magnetic order and averaged over that order's domains."], "values": {"lowest_optical_vibration_at_Γ_in_cm⁻¹": 74, "highest_vibration_at_Γ_without_the_longitudinal_shift_in_cm⁻¹": 557}, "structure": {"cell": {"a": 5.646, "b": 7.635, "c": 5.315}, "sites": [["Gd", "4c", 0.0684, 0.25, 0.4818], ["Fe", "4a", 0, 0, 0], ["O", "4c", 0.4658, 0.25, 0.6048], ["O", "8d", 0.1963, 0.5539, 0.6948]], "relaxed_in": "PBE+D3", "starting_structure": "a measured one from the Crystallography Open Database"}, "notes_on_the_results": {"notes": ["Optical vibrations at Γ in cm⁻¹, each with the element that has the largest share of its kinetic energy: 74 (82% Gd), 82 (76% Gd), 90 (73% Gd), 102 (98% Gd), 105 (97% Gd), 122 (97% Gd), 132 (92% Gd), 135 (75% Fe), 141 (89% Gd), 147 (64% Fe), 149 (62% O), 153 (99% Gd), 163 (77% Fe), 165 (38% Fe), 166 (92% Fe), 190 (52% Fe), 200 (60% O), 205 (71% O), 208 (77% Fe), 242 (94% O), 243 (92% O), 253 (70% Fe), 262 (55% Fe), 265 (91% Fe), 271 (76% Fe), 274 (52% Fe), 282 (99% O), 300 (74% O), 302 (97% O), 306 (59% O), 306 (90% O), 314 (99% O), 317 (99% O), 318 (63% Fe), 321 (86% O), 333 (98% O), 341 (100% O), 350 (100% O), 355 (86% O), 361 (98% O), 387 (90% O), 388 (98% O), 438 (100% O), 455 (96% O), 456 (99% O), 456 (98% O), 457 (100% O), 466 (99% O), 482 (98% O), 483 (96% O), 498 (89% O), 500 (98% O), 507 (100% O), 510 (98% O), 513 (98% O), 525 (100% O), 557 (100% O). In a polar crystal these are the transverse frequencies.", "Each element's frequency in cm⁻¹, if one of its atoms moved in every primitive cell, all in step, with the other atoms held, as a root mean square over sites and directions: Gd 138, Fe 230 and O 386. The root mean square of all the frequencies at Γ, with the three acoustic ones as zero, is 322 cm⁻¹."]}, "run_times": {"this_calculation": ["Our DFT code, PBE+D3 DFPT Γ-point phonons with their ground state (20 atoms, 180 k-points, spin-polarised): 94 min on 16 vCPUs (AMD EPYC)."]}}